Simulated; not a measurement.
{"formula": "MgPt2Ag", "space_group": "I4/mmm", "property": "orbital make-up of the electronic states", "method": {"name": "r²SCAN, with Löwdin's projections of the states", "program": "our DFT code", "known_error": "In our tests on 61 crystals, our DFT code and VASP agreed within 0.05 eV on a centre and 1 point on a share nine times in ten, but another choice of orbitals often changes a share by 10 to 60% of itself, and typically moves a centre by 0.1 eV, or by 0.3 for an early metal's d and 0.7 for a metal's p."}, "notes": ["Our DFT code projects the states on free atoms' orbitals, made orthogonal by Löwdin's method, and our own script averages over energy, so counts and shares are approximate.", "A shell's centre is the mean energy of the middle 80% of its filled states, over all its element's atoms, and its marks are the means around their 10% and 90% points. Its count includes its share of the bonds, so a formally empty shell has one too.", "Energies are from the Fermi level, and states are counted down to −12 eV. A shell may have gaps between its marks, so its centre is a mean and needn't be a level. Weight in a distant band can pull a mark far out, and the centre too.", "Densities of states are of both spins, and are converged to about 5%, except beside narrow peaks and in dips. Those at the Fermi level are averaged over about 0.1 eV, so beside a steep edge they take in its tail.", "These states are calculated without spin–orbit coupling, which would split Pt 5d."], "caution": "Some of these results are doubtful; see the notes after them.", "values": {"filled_shells": {"Pt 5d": {"electrons_per_atom": 9.3, "centre_eV": -2.65, "lower_mark_eV": -5.1, "upper_mark_eV": -0.9}, "Ag 4d": {"electrons_per_atom": 9.8, "centre_eV": -4.68, "lower_mark_eV": -5.7, "upper_mark_eV": -2.2}}, "states_at_the_fermi_level_per_eV_per_atom": 0.34, "mean_states_per_eV_per_atom_in_ranges_from_the_fermi_level": {"−1.5 to 0 eV": 1.06, "−0.3 to 0 eV": 0.35, "0 to 0.3 eV": 0.32, "0 to 1.5 eV": 0.26}, "shares_at_the_fermi_level_percent": {"Pt 5d": 47, "Ag 4d": 5, "the rest": 48}, "states_at_the_fermi_level_per_eV_per_atom_of_its_element": {"Pt 5d": 0.31, "Ag 4d": 0.069}}, "structure": {"cell": {"a": 4.012, "c": 7.88}, "sites": [["Mg", "2a", 0, 0, 0], ["Pt", "4d", 0, 0.5, 0.25], ["Ag", "2b", 0, 0, 0.5]], "relaxed_in": "r²SCAN", "starting_structure": "a calculated one from the Alexandria database"}, "ground_state": {"method": "r²SCAN", "program": "our DFT code", "energy_above_hull_meV_per_atom": 74, "magnetic_order": "none"}, "notes_on_the_results": {"notes": ["Within 1.5 eV of the Fermi level the density of states, per eV and atom and averaged over about 0.1 eV, is highest (1.85) at −1.30 eV. It stays above half of that from −1.93 to −0.73 eV, which reaches beyond those 1.5 eV. Within 1.5 eV of the Fermi level it is lowest (0.21) at the upper end of that range.", "The rest of the states lies in shells that aren't named, such as most elements' outer s, or in no orbital, as between the atoms. At the Fermi level it is so large that the named shells are a poor description. Most metals' empty p shells aren't projected on, so their neighbours' counts and shares take in part of that weight."]}, "run_times": {"this_property": ["Our DFT code, r²SCAN single point with density of states (4 atoms, 10×10×10 k-mesh, 18×18×18 k-mesh for the density of states): 31 s on 4 vCPUs (Intel Xeon)."]}}